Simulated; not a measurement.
{"formula": "NbRhSn", "space_group": "F-43m", "property": "second-order optical susceptibility", "method": {"name": "r²SCAN perturbation theory to third order, for the electrons at low frequency with the ions held", "program": "The DFT code, with our own scripts for the figures over directions", "known_error": "In our tests on CdTe, ZnGeP₂, GaAs and ZnO, whose gaps in r²SCAN are under 1.5 eV, the largest entries were 1.2, 1.2, 1.35 and 3.2 times those measured with infrared light (ZnO's by Zu et al., arXiv:2304.14532), and a smaller entry was far rougher."}, "notes": ["The response has local fields but no excitons, and keeps r²SCAN's own gap, which is about 0.9 eV on its k-mesh, though a mesh can miss the band edges.", "d is half of χ⁽²⁾, in Voigt's notation with x, y and z along a, b and c. Symmetry, and Kleinman's at low frequency, gives the entries that aren't listed, and all change sign in the inverted crystal.", "A powder's d is Kurtz and Perry's root mean square over orientations, which ignores phase matching. The largest d is a size, without its sign.", "A direction in square brackets is a lattice vector's.", "The values leave out spin–orbit coupling.", "The remaining notes are on the crystal's structure and ground state.", "In an intermetallic compound, boride, carbide or silicide of a transition metal, the gap in r²SCAN can be too wide as well as too narrow."], "caution": "The crystal's structure or ground state is in some doubt; see the notes after the results.", "values": {"powder_d_pm_per_V": 147, "largest_d_with_pump_and_harmonic_polarised_alike_pm_per_V": 201, "light_polarised_for_that_d": "along [111]", "d_pm_per_V": {"d14": 174}, "refractive_index": 4.656, "miller_ratio_pm_per_V": 0.017}, "structure": {"cell": {"a": 6.165}, "sites": [["Nb", "4a", 0, 0, 0], ["Rh", "4c", 0.25, 0.25, 0.25], ["Sn", "4b", 0.5, 0.5, 0.5]], "relaxed_in": "r²SCAN", "starting_structure": "a calculated one from the Open Quantum Materials Database"}, "ground_state": {"method": "r²SCAN", "program": "dft", "energy_above_hull_meV_per_atom": 0, "magnetic_order": "none"}, "notes_on_the_results": {"notes": ["Miller's ratio is the powder's d over the cube of the mean linear susceptibility. The run bounds its own numerical error at 0.66 pm/V in an entry of d.", "The remaining notes are on the crystal's structure and ground state.", "Learned potentials relaxed some other structures of this formula and put them higher, and DFT didn't calculate them, so one may still be lower."]}, "run_times": {"this_property": ["r²SCAN DFPT Raman tensors and χ⁽²⁾ with their ground state (3 atoms, 6×6×6 k-mesh, 10×10×10 k-mesh for the density and further k-points of its own for the field's response): 25 s on 16 vCPUs (AMD EPYC)."]}}